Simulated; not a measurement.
{"formula": "C12H16Cl4N2O6Pd", "space_group": "P-1", "property": "orbital make-up of the electronic states", "method": {"name": "r²SCAN+rVV10, with Löwdin's projections of the states", "program": "our DFT code", "known_error": "In our tests on 61 crystals, our DFT code and VASP agreed within 0.05 eV on a centre and 1 point on a share nine times in ten, but another choice of orbitals often changes a share by 10 to 60% of itself, and typically moves a centre by 0.1 eV, or by 0.3 for an early metal's d and 0.7 for a metal's p."}, "notes": ["Our DFT code projects the states on free atoms' orbitals, made orthogonal by Löwdin's method, and our own script averages over energy, so counts and shares are approximate.", "A shell's centre is the mean energy of the middle 80% of its filled states, over all its element's atoms, and its marks are the means around their 10% and 90% points. Its count includes its share of the bonds, so a formally empty shell has one too.", "Energies are from the valence-band top, and states are counted down to −12 eV. A shell may have gaps between its marks, so its centre is a mean and needn't be a level. Weight in a distant band can pull a mark far out, and the centre too.", "The shares of the highest filled and the lowest empty state are means over any states that are degenerate with them. Those within 0.3 eV can differ, since a flatter band nearby can outweigh that state.", "The rest of the states lies in shells that aren't named, such as most elements' outer s, or in no orbital, as between the atoms. Most metals' empty p shells aren't projected on, so their neighbours' counts and shares take in part of that weight."], "caution": "Some of these results are doubtful; see the notes after them.", "structure": {"cell": {"a": 6.945, "b": 8.378, "c": 8.64, "alpha": 85.4, "beta": 71.99, "gamma": 67.14}, "sites": [["N", "2i", 0.4534, 0.1721, 0.7878], ["H", "2i", 0.0432, 0.5503, 0.7945], ["H", "2i", 0.1753, 0.0462, 0.6041], ["H", "2i", 0.3181, 0.7248, 0.712], ["H", "2i", 0.3456, 0.6875, 0.5298], ["H", "2i", 0.383, 0.4136, 0.8831], ["H", "2i", 0.3525, 0.4085, 0.3757], ["H", "2i", 0.4076, 0.8812, 0.1752], ["H", "2i", 0.4849, 0.0689, 0.3025], ["Pd", "1a", 0, 0, 0], ["C", "2i", 0.0888, 0.3068, 0.6903], ["C", "2i", 0.1138, 0.6227, 0.3616], ["C", "2i", 0.1439, 0.4133, 0.7698], ["C", "2i", 0.2191, 0.1308, 0.6627], ["C", "2i", 0.3292, 0.3414, 0.819], ["C", "2i", 0.4046, 0.0658, 0.713], ["O", "2i", 0.1781, 0.7186, 0.4124], ["O", "2i", 0.2089, 0.4535, 0.3466], ["O", "2i", 0.4235, 0.698, 0.6036], ["Cl", "2i", 0.1177, 0.1211, 0.1663], ["Cl", "2i", 0.2948, 0.7389, 0.9832]], "relaxed_in": "r²SCAN+rVV10", "starting_structure": "a measured one from the Crystallography Open Database"}, "values": {"filled_shells": {"N 2p": {"electrons_per_atom": 2.9, "centre_eV": -6.77, "lower_mark_eV": -9.9, "upper_mark_eV": -3.0}, "H 1s": {"electrons_per_atom": 0.5, "centre_eV": -6.97, "lower_mark_eV": -10.1, "upper_mark_eV": -4.3}, "Pd 4d": {"electrons_per_atom": 8.8, "centre_eV": -1.39, "lower_mark_eV": -3.9, "upper_mark_eV": 0.0}, "C 2p": {"electrons_per_atom": 2.4, "centre_eV": -5.55, "lower_mark_eV": -8.9, "upper_mark_eV": -2.2}, "O 2p": {"electrons_per_atom": 4.7, "centre_eV": -4.49, "lower_mark_eV": -8.7, "upper_mark_eV": -1.8}, "Cl 3p": {"electrons_per_atom": 5.5, "centre_eV": -1.99, "lower_mark_eV": -3.9, "upper_mark_eV": -0.5}}, "shares_within_0.3_eV_of_the_valence_band_top_percent": {"Pd 4d": 61, "Cl 3p": 31, "C 2p": 4, "O 2p": 1, "the rest": 3}, "shares_within_0.3_eV_of_the_conduction_band_bottom_percent": {"C 2p": 48, "N 2p": 13, "Cl 3p": 13, "Pd 4d": 12, "O 2p": 9, "the rest": 4}, "shares_of_the_highest_filled_state_percent": {"Pd 4d": 56, "Cl 3p": 38, "C 2p": 3, "the rest": 2}, "shares_of_the_lowest_empty_state_percent": {"C 2p": 67, "N 2p": 17, "O 2p": 12, "the rest": 3}}, "ground_state": {"method": "r²SCAN+rVV10", "program": "our DFT code", "energy_above_hull_meV_per_atom": 150, "magnetic_order": "none"}, "notes_on_the_results": {"notes": ["What a shell has below the lowest energy that is counted, as in the 2s bands of N, O and F, is left out, so its count can be short. That limit may run through a band here, so the marks and centres of H 1s may depend on it.", "The remaining notes are on the crystal's structure and ground state.", "Its volume ends 5% smaller than in the measured structure from which it began. The calculation leaves out thermal and zero-point expansion.", "In our tests on crystals of molecules, so narrow a gap in r²SCAN+rVV10 was typically 25 to 40% narrower than HSE06's."]}, "run_times": {"this_property": ["Our DFT code, r²SCAN+rVV10 single point with density of states (41 atoms, 48 k-points, 504-point k-mesh for the density of states): 64 s on 16 vCPUs (AMD EPYC)."]}}